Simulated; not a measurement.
{"formula": "KNaAgPS4", "space_group": "I-4", "property": "electric field gradients and quadrupole couplings", "method": {"name": "r²SCAN", "program": "dft", "known_error": "In our tests on 74 crystals, 83 quadrupole couplings of various elements lay typically 10% from the measured ones, and within 25% four times in five, though small ones can be far off."}, "notes": ["The gradients are for atoms at rest. Vzz is the tensor's principal value of largest size. A coupling is the size of eQVzz/h, for the isotope's tabulated quadrupole moment Q (Stone, IAEA, INDC(NDS)-0833, 2021).", "The remaining notes are on the crystal's structure and ground state.", "r²SCAN puts Cu's and Ag's filled d levels too high, so such a compound's gap is typically 0.6 to 1.1 eV too narrow, and can close."], "values": {"sites": {"K": {"Vzz_1e21_V_per_m2": -0.57, "asymmetry": 0.0, "isotope": "39K", "quadrupole_coupling_size_MHz": 0.834, "highest_NQR_line_MHz": 0.417}, "Na": {"Vzz_1e21_V_per_m2": 1.27, "asymmetry": 0.0, "Vzz_axis": "along c", "isotope": "23Na", "quadrupole_coupling_size_MHz": 3.2, "highest_NQR_line_MHz": 1.6}, "Ag": {"Vzz_1e21_V_per_m2": 8.83, "asymmetry": 0.0}, "P": {"Vzz_1e21_V_per_m2": 0.5, "asymmetry": 0.0}, "S": {"Vzz_1e21_V_per_m2": 19.1, "asymmetry": 0.22, "isotope": "33S", "quadrupole_coupling_size_MHz": 32.1, "highest_NQR_line_MHz": 16.2}}}, "structure": {"cell": {"a": 6.842, "c": 8.102}, "sites": [["K", "2a", 0, 0, 0], ["Na", "2c", 0, 0.5, 0.25], ["Ag", "2d", 0, 0.5, 0.75], ["P", "2b", 0, 0, 0.5], ["S", "8g", 0.1648, 0.1878, 0.6409]], "relaxed_in": "r²SCAN", "starting_structure": "a calculated one from the Open Quantum Materials Database"}, "ground_state": {"method": "r²SCAN", "program": "dft", "energy_above_hull_meV_per_atom": 0, "magnetic_order": "none"}, "run_times": {"this_property": ["r²SCAN single point with electric field gradients (8 atoms, 192 k-points): 16 s on 4 vCPUs (Intel Xeon)."]}}